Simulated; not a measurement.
{"formula": "KHg(OCN)3", "space_group": "Pnma", "property": "orbital make-up of the electronic states", "method": {"name": "r²SCAN, with Löwdin's projections of the states", "program": "our DFT code", "known_error": "In our tests on 61 crystals, our DFT code and VASP agreed within 0.05 eV on a centre and 1 point on a share nine times in ten, but another choice of orbitals often changes a share by 10 to 60% of itself, and typically moves a centre by 0.1 eV, or by 0.3 for an early metal's d and 0.7 for a metal's p."}, "notes": ["Our DFT code projects the states on free atoms' orbitals, made orthogonal by Löwdin's method, and our own script averages over energy, so counts and shares are approximate.", "A shell's centre is the mean energy of the middle 80% of its filled states, over all its element's atoms, and its marks are the means around their 10% and 90% points. Its count includes its share of the bonds, so a formally empty shell has one too.", "What a shell has below the lowest energy that is counted, as in the 2s bands of N, O and F, is left out, so its count can be short.", "Energies are from the valence-band top, and states are counted down to −12 eV, or −17 for K 3p and Hg 5d. A shell may have gaps between its marks, so its centre is a mean and needn't be a level. Weight in a distant band can pull a mark far out, and the centre too.", "The shares of the highest filled and the lowest empty state are means over any states that are degenerate with them. Those within 0.3 eV can differ, since a flatter band nearby can outweigh that state.", "These states are calculated without spin–orbit coupling, which would split Hg 5d.", "The remaining notes are on the crystal's structure and ground state.", "The gap in r²SCAN is typically 20 to 30% too narrow, by our tests."], "caution": "Some of these results are doubtful; see the notes after them.", "values": {"filled_shells": {"K 3p": {"electrons_per_atom": 6.0, "centre_eV": -11.59, "lower_mark_eV": -11.7, "upper_mark_eV": -11.5}, "Hg 5d": {"electrons_per_atom": 9.8, "centre_eV": -5.09, "lower_mark_eV": -6.7, "upper_mark_eV": -2.8}, "C 2p": {"electrons_per_atom": 1.8, "centre_eV": -5.09, "lower_mark_eV": -6.1, "upper_mark_eV": -2.7}, "O 2p": {"electrons_per_atom": 4.6, "centre_eV": -4.4, "lower_mark_eV": -7.0, "upper_mark_eV": -0.7}, "N 2p": {"electrons_per_atom": 4.0, "centre_eV": -2.82, "lower_mark_eV": -6.5, "upper_mark_eV": -0.4}}, "shares_within_0.3_eV_of_the_valence_band_top_percent": {"N 2p": 50, "O 2p": 31, "Hg 5d": 9, "C 2p": 7, "the rest": 4}, "shares_within_0.3_eV_of_the_conduction_band_bottom_percent": {"C 2p": 18, "O 2p": 12, "N 2p": 5, "Hg 5d": 2, "the rest": 63}, "shares_of_the_highest_filled_state_percent": {"N 2p": 48, "O 2p": 29, "Hg 5d": 11, "C 2p": 8, "the rest": 4}, "shares_of_the_lowest_empty_state_percent": {"N 2p": 6, "C 2p": 5, "O 2p": 4, "Hg 5d": 3, "the rest": 82}}, "structure": {"cell": {"a": 10.394, "b": 3.963, "c": 17.456}, "sites": [["K", "4c", 0.09, 0.25, 0.1616], ["Hg", "4c", 0.1494, 0.25, 0.5364], ["C", "4c", 0.1269, 0.25, 0.371], ["C", "4c", 0.1204, 0.25, 0.9664], ["C", "4c", 0.1192, 0.25, 0.7013], ["O", "4c", 0.029, 0.25, 0.9245], ["O", "4c", 0.0406, 0.25, 0.7505], ["O", "4c", 0.1876, 0.25, 0.3136], ["N", "4c", 0.06, 0.25, 0.4275], ["N", "4c", 0.2028, 0.25, 0.6536], ["N", "4c", 0.2104, 0.25, 0.009]], "relaxed_in": "r²SCAN", "starting_structure": "a measured one from the Crystallography Open Database"}, "ground_state": {"method": "r²SCAN", "program": "our DFT code", "energy_above_hull_meV_per_atom": 191, "magnetic_order": "none"}, "notes_on_the_results": {"notes": ["The highest energy at which K 3p holds most of the states is −11.45 eV, and the next band begins 3.35 eV above that.", "The rest of the states lies in shells that aren't named, such as most elements' outer s, or in no orbital, as between the atoms. At the conduction-band bottom it is so large that the named shells are a poor description. Most metals' empty p shells aren't projected on, so their neighbours' counts and shares take in part of that weight."]}, "run_times": {"this_property": ["Our DFT code, r²SCAN single point with density of states (44 atoms, 63 k-points, 336-point k-mesh for the density of states): 1.8 min on 16 vCPUs (AMD EPYC)."]}}